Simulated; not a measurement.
{"formula": "SrCa2YS4", "space_group": "P2/m", "property": "Bader charges", "method": {"name": "r²SCAN, with Bader's analysis of the density", "program": "our DFT code", "known_error": "In our tests on over 100 crystals, our DFT code's and VASP's mean charges of an element differed by 0.01 e in the median, and by about 0.3 e at most, in perchlorates, where our DFT code's match a calculation with all the electrons."}, "notes": ["A Bader charge is not an oxidation state: in a salt it's usually smaller, and in an alloy it also counts how the atoms share the space.", "Our own script averages the atoms' charges, and gives any maximum of the density on a bond between two like atoms of a non-metal or metalloid to those atoms.", "Electrons between the atoms, as in an electride, count as an atom's unless the density has a maximum there."], "structure": {"cell": {"a": 6.992, "b": 4.033, "c": 7.036, "beta": 109.28}, "sites": [["Sr", "1a", 0, 0, 0], ["Ca", "1e", 0.5, 0.5, 0], ["Ca", "1g", 0.5, 0, 0.5], ["Y", "1f", 0, 0.5, 0.5], ["S", "2m", 0.2486, 0, 0.7392], ["S", "2n", 0.2554, 0.5, 0.2639]], "relaxed_in": "r²SCAN", "starting_structure": "a calculated one from the Alexandria database"}, "values": {"mean_charges_e": {"Sr": 1.45, "Ca": 1.48, "Y": 1.88, "S": -1.57}, "mean_basin_volumes_Å3": {"Sr": 17.7, "Ca": 13.5, "Y": 15.8, "S": 31.7}}, "ground_state": {"method": "r²SCAN", "program": "our DFT code", "energy_above_hull_meV_per_atom": 40, "magnetic_order": "none"}, "run_times": {"this_property": ["Our DFT code, r²SCAN single point with Bader charges (8 atoms, 432 k-points): 9 s on 16 vCPUs (AMD EPYC)."]}}